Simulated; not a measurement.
{"formula": "V5Cr4Rh", "space_group": "P4/mmm", "property": "magnetic ground state among collinear orders", "method": {"name": "r²SCAN", "program": "dft", "known_error": "On metals of V to Ni other than oxides and halides in our tests, it told rightly whether a magnet has a net moment or is an antiferromagnet in 82 of 96, made strong magnets' net moments 14% too large on average, and gave moments to 13 of 22 that have no magnetic order. Its competing phases and elements may have used any of our builds. Put on one zero, their energies agreed within 0.13 meV per atom in nine of ten, but about one magnetic run in fifty ended in another state."}, "notes": ["The moments are spins alone, and a site's is that within a sphere whose radius is about 0.4 of its atom's shortest bond.", "A label such as V1 counts that element's sites, in the structure's order.", "Moments that are too large can reverse the polarisation's sign, as they do in iron.", "r²SCAN puts the magnetic metals Cr, Fe and Co too low in energy beside many of their compounds, so one that has been made can seem unstable, most of all where that element is among its competing phases.", "In our tests r²SCAN made most magnetic metals' net moments too large, a few by over half. A weak moment can be several times too large, and even a large one may not be real."], "caution": "Some of these results are doubtful; see the notes after them.", "structure": {"cell": {"a": 2.945, "c": 14.808}, "sites": [["V", "1a", 0, 0, 0], ["V", "2g", 0, 0, 0.1984], ["V", "2g", 0, 0, 0.3919], ["Cr", "2h", 0.5, 0.5, 0.0993], ["Cr", "2h", 0.5, 0.5, 0.2985], ["Rh", "1d", 0.5, 0.5, 0.5]], "relaxed_in": "r²SCAN", "starting_structure": "a calculated one from the Alexandria database"}, "values": {"magnetic_order": "ferrimagnetic", "kind_of_order_is_decided_in_this_method": true, "net_moment_μB_per_formula_unit": 1.19, "magnetisation_T": 0.11, "site_moments_μB": {"V1": -1.02, "V2": -1.04, "V3": -0.86, "Cr1": 1.69, "Cr2": 1.43, "Rh": 0.04}, "spin_polarisation_at_fermi_level_percent": -70, "list_of_orders": [{"order": "the ground state's order (spins opposed in all of the Cr2–V3 pairs at 2.50 Å, all of the Cr1–V1 pairs at 2.55 Å and none of the V3–V3 pairs at 3.20 Å)", "energy_meV_per_magnetic_atom": 0}, {"order": "spins opposed in all of the Cr2–V3 pairs at 2.50 Å, all of the Cr1–V1 pairs at 2.55 Å and all of the V3–V3 pairs at 3.20 Å", "energy_meV_per_magnetic_atom": 6.1}, {"order": "spins opposed in all of the Cr2–V3 pairs at 2.50 Å and all of the V3–V3 pairs at 3.20 Å (0.7 to 1.0 μB on only 4/5 of the V)", "energy_meV_per_magnetic_atom": 17.7}]}, "ground_state": {"method": "r²SCAN", "program": "dft", "energy_above_hull_meV_per_atom": 63}, "notes_on_the_results": {"notes": ["By their coarse meshes of k-points, the list's energies can be several meV off.", "The polarisation is averaged over about 0.1 eV, and is negative since it favours the minority spin.", "Spins are opposed in all of the Cr2–V3 pairs at 2.50 Å and in all of the Cr1–V2 pairs at 2.55 Å.", "This is the lowest state found from 80 collinear starts. The list's distances and energies, per V or Cr atom, are from rougher runs with fewer k-points, on the structure relaxed from parallel spins. Some spins of a parallel start turned over by themselves, so there is no relaxed parallel state to compare with. The list leaves out the state without moments, which lies at +38."]}}